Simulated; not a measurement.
{"formula": "Rb3AgF6", "space_group": "P2_1/c", "property": "refractive index and optical absorption", "method": {"name": "r²SCAN by independent particles, moved to HSE06's gap, without excitons, local fields, phonons or spin–orbit coupling", "program": "dft", "known_error": "We have no test on magnets, and in our tests on 54 other crystals with direct gaps over 1.2 eV, it missed the refractive index measured below the gap by 3% on average."}, "notes": ["In a magnet one shift for all transitions is crude, and those within an ion's own shell, which colour many such crystals, are missing.", "The onsets share the error of HSE06's gap. We have no test on such magnets, and in our tests on 44 magnetic insulators of 3d metals HSE06 missed the measured gap by 0.7 eV on average.", "The remaining notes are on the crystal's structure and ground state.", "r²SCAN can choose the wrong magnetic order, or give one to a crystal that really has none."], "caution": "The crystal's structure or ground state is in some doubt; see the notes after the results.", "structure": {"cell": {"a": 6.416, "b": 6.67, "c": 11.158, "beta": 124.8}, "sites": [["Rb", "2a", 0, 0, 0], ["Rb", "4e", 0.2653, 0.0526, 0.7498], ["Ag", "2d", 0.5, 0, 0.5], ["F", "4e", 0.1921, 0.0383, 0.2848], ["F", "4e", 0.2806, 0.6747, 0.0427], ["F", "4e", 0.3894, 0.2426, 0.0568]], "relaxed_in": "r²SCAN", "starting_structure": "a calculated one from the Alexandria database"}, "values": {"refractive_index_at_long_wavelengths": 1.57, "electronic_permittivity": 2.47, "refractive_index_at_589_nm": 1.61, "refractive_index_at_589_nm_by_polarisation": {"at 61° from c": 1.61, "at 26° from a": 1.61, "along b": 1.62}, "birefringence_at_long_wavelengths": 0.008, "birefringence_at_589_nm": 0.01, "abbe_number": 14, "onset_of_direct_absorption_at_1_per_μm_eV": 3.08, "onset_above_band_gap_eV": 0.0, "onset_of_direct_absorption_at_10_per_μm_eV": 3.11, "direct_absorption_at_589_nm_per_μm": 0, "efficiency_of_an_ideal_solar_cell_0.5_μm_thick_by_direct_absorption_percent": 1.0}, "ground_state": {"method": "r²SCAN", "program": "dft", "energy_above_hull_meV_per_atom": 0, "magnetic_order": "antiferromagnetic"}, "notes_on_the_results": {"notes": ["Every transition is moved up by 1.54 eV, which makes the least direct gap 3.08 eV, as in HSE06. That is also its band gap.", "The transition across r²SCAN's least direct gap is forbidden or nearly so: its Kane energy 2|p|²/m is under 0.01 eV. The first transition at that point whose mean Kane energy is 1 eV or more lies 1.60 eV higher. But absorption is strong just above that gap, so the transition across the least direct gap doesn't describe the edge.", "Up to 10 eV, the mean ε₂, smoothed by 0.1 eV, has peaks of 5.4 at 4.7 eV and 7.7 at 5.6 eV.", "Sunlight (AM1.5G) offers 1.4 mA/cm² above the band gap of 3.08 eV, of which a film 500 nm thick on a mirror, with no reflection at its front, absorbs 0.4. With only the radiative loss of a perfect absorber with that gap, a film's efficiency would be 1.0%.", "The remaining notes are on the crystal's structure and ground state.", "Without a U, the gap in r²SCAN of a compound with moments on an open d shell can be several times too narrow."]}, "run_times": {"this_property": ["HSE06 single point with band energies (40 atoms, 12 k-points, bands at 7 k-points, spin-polarised): 2.5 min on 32 vCPUs (Intel Xeon).", "r²SCAN single point with independent-particle optics (40 atoms, 48 k-points, 12-point k-mesh for the optics, 327 bands, k·p interpolation between the k-points, spin-polarised): 3.6 min on 16 vCPUs (Intel Xeon).", "r²SCAN single point with independent-particle optics (40 atoms, 48 k-points, 1 k-point for the optics, 63 empty bands, spin-polarised): 1.9 min on 16 vCPUs (Intel Xeon).", "Together these used 2.8 vCPU-hours."]}}